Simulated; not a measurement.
{"formula": "La3PdAg", "space_group": "P-1", "property": "electric field gradients and quadrupole couplings", "method": {"name": "r²SCAN", "program": "our DFT code", "known_error": "In our tests on 74 crystals, 83 quadrupole couplings of various elements lay typically 10% from the measured ones, and within 25% four times in five, though small ones can be far off."}, "notes": ["The gradients are for atoms at rest. Vzz is the tensor's principal value of largest size. A coupling is the size of eQVzz/h, for the isotope's tabulated quadrupole moment Q (Stone, IAEA, INDC(NDS)-0833, 2021). A site's number counts its element's sites in the structure's order.", "The gradient at Pd is what is left of large parts that cancel. In our repeats of gradients over 0.3 × 10²¹ V/m² that passed our other checks, our DFT code's and VASP's sizes differed by over a quarter at 3 of 36 sites of Pd and 12 of 55 of Pt."], "caution": "Some of these results are doubtful; see the notes after them.", "values": {"sites": {"La1": {"Vzz_1e21_V_per_m2": -3.97, "asymmetry": 0.95, "Vzz_axis": "at 60° to its shortest bond (to Pd)", "isotope": "139La", "quadrupole_coupling_size_MHz": 19.8, "highest_NQR_line_MHz": 3.83}, "La2": {"Vzz_1e21_V_per_m2": -5.16, "asymmetry": 0.67, "Vzz_axis": "at 75° to its shortest bond (to Pd)", "isotope": "139La", "quadrupole_coupling_size_MHz": 25.7, "highest_NQR_line_MHz": 5.24}, "La3": {"Vzz_1e21_V_per_m2": 8.2, "asymmetry": 0.96, "Vzz_axis": "at 85° to its shortest bond (to Pd)", "isotope": "139La", "quadrupole_coupling_size_MHz": 40.8, "highest_NQR_line_MHz": 7.88}, "Pd": {"Vzz_1e21_V_per_m2": 7.42, "asymmetry": 0.98, "isotope": "105Pd", "quadrupole_coupling_size_MHz": 118, "highest_NQR_line_MHz": 31.4}, "Ag": {"Vzz_1e21_V_per_m2": 8.51, "asymmetry": 0.52}}}, "structure": {"cell": {"a": 5.814, "b": 6.769, "c": 8.44, "alpha": 97.83, "beta": 101.67, "gamma": 113.18}, "sites": [["La", "2i", 0.0549, 0.1891, 0.3322], ["La", "2i", 0.2999, 0.8154, 0.1204], ["La", "2i", 0.3152, 0.4582, 0.7407], ["Pd", "2i", 0.2243, 0.1965, 0.9951], ["Ag", "2i", 0.3629, 0.7657, 0.482]], "relaxed_in": "r²SCAN", "starting_structure": "a calculated one from the Alexandria database"}, "ground_state": {"method": "r²SCAN", "program": "our DFT code", "energy_above_hull_meV_per_atom": 60, "magnetic_order": "none"}, "notes_on_the_results": {"notes": ["At Pd and Ag, a coarser mesh of k-points may change the gradient by up to a quarter, or by 0.04 × 10²¹ V/m² where it is small.", "Where the asymmetry is near 1, Vzz's sign and axis say little.", "The remaining notes are on the crystal's structure and ground state.", "Started from a learned potential's guess instead, DFT relaxes the crystal into another form, with space group P-1 and 30.16 Å³ per atom, which is 4 meV per atom lower."]}, "run_times": {"this_property": ["Our DFT code, r²SCAN single point with electric field gradients, 2 runs (10 atoms): 28 s (693 k-points) and 59 s (1,512 k-points) on 16 vCPUs (AMD EPYC)."]}}